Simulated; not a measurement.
{"formula": "Sr10Cu5WMo4O30", "space_group": "C2/m", "property": "relaxed structure and formation energy", "method": {"name": "r²SCAN", "program": "dft", "known_error": "On oxides and halides in our tests, it missed measured formation enthalpies by 0.07 eV per atom and volumes by 1% on average. Its competing phases and elements may have used any of our builds. Put on one zero, their energies agreed within 0.13 meV per atom in nine of ten, but about one magnetic run in fifty ended in another state."}, "notes": ["A learned potential took the relaxation's first steps, and DFT finished it. No distortion of lower symmetry was looked for, except any that an order of spins or orbitals brings, so the crystal may be unstable against one.", "The values with spin–orbit coupling rest on a further run, with no atom moved and the spins started along c. All the others leave it out.", "The hull is built from a list of measured and predicted phases of these elements, in the same method. Most of those were relaxed by a learned potential and then loosely by DFT, which in a few left the potential's cell as it was.", "In our tests the cohesive energies of 22 transition metals missed by 0.4 eV per atom on average, and a compound carries its elements' errors in proportion.", "A label such as Sr1 counts that element's sites, in the structure's order.", "Our list of phases has no other structure of this formula, so none was compared.", "The relaxed crystal is itself among the listed phases, one from the Materials Project.", "r²SCAN can choose the wrong magnetic order, or give one to a crystal that really has none."], "caution": "Some of these results are doubtful; see the notes after them.", "structure": {"cell": {"a": 7.61, "b": 8.522, "c": 19.402, "beta": 101.3}, "sites": [["Sr", "4g", 0, 0.25, 0], ["Sr", "8j", 0.0999, 0.25, 0.1998], ["Sr", "8j", 0.1997, 0.2499, 0.3994], ["Cu", "2c", 0, 0, 0.5], ["Cu", "4i", 0.2, 0, 0.9001], ["Cu", "4i", 0.3998, 0, 0.2997], ["W", "2d", 0, 0.5, 0.5], ["Mo", "4i", 0.1002, 0, 0.7001], ["Mo", "4i", 0.3, 0, 0.0999], ["O", "4h", 0, 0.275, 0.5], ["O", "4i", 0.0434, 0, 0.0814], ["O", "4i", 0.0968, 0, 0.6013], ["O", "4i", 0.1034, 0, 0.7991], ["O", "4i", 0.1564, 0, 0.3183], ["O", "4i", 0.2434, 0, 0.4812], ["O", "4i", 0.2968, 0, 0.001], ["O", "4i", 0.3031, 0, 0.1988], ["O", "4i", 0.3567, 0, 0.7187], ["O", "4i", 0.4435, 0, 0.8816], ["O", "4i", 0.4972, 0, 0.401], ["O", "8j", 0.1001, 0.2249, 0.7002], ["O", "8j", 0.2001, 0.2751, 0.9001]], "relaxed_in": "r²SCAN", "before_relaxation": {"source": "a calculated one from the Materials Project", "space_group": "C2/m", "cell": {"a": 7.774, "b": 8.493, "c": 19.828, "beta": 101.29}, "sites": [["Sr", "4g", 0, 0.25, 0], ["Sr", "8j", 0.0999, 0.25, 0.1999], ["Sr", "8j", 0.1997, 0.25, 0.3994], ["Cu", "2c", 0, 0, 0.5], ["Cu", "4i", 0.2, 0, 0.9], ["Cu", "4i", 0.3997, 0, 0.2996], ["W", "2d", 0, 0.5, 0.5], ["Mo", "4i", 0.1001, 0, 0.7001], ["Mo", "4i", 0.3, 0, 0.0999], ["O", "4h", 0, 0.2703, 0.5], ["O", "4i", 0.0446, 0, 0.0817], ["O", "4i", 0.0964, 0, 0.6016], ["O", "4i", 0.1035, 0, 0.7985], ["O", "4i", 0.1554, 0, 0.3182], ["O", "4i", 0.2443, 0, 0.4815], ["O", "4i", 0.2965, 0, 0.0016], ["O", "4i", 0.3035, 0, 0.1984], ["O", "4i", 0.3555, 0, 0.7183], ["O", "4i", 0.4446, 0, 0.8817], ["O", "4i", 0.4967, 0, 0.4014], ["O", "8j", 0.1, 0.2296, 0.7], ["O", "8j", 0.2, 0.2704, 0.9]]}}, "values": {"formation_energy_eV_per_atom": -2.418, "energy_above_hull_meV_per_atom": 39, "cohesive_energy_eV_per_atom": 5.48, "band_gap_eV": 1.05, "density_g_per_cm3": 6.03, "volume_Å3_per_atom": 12.34, "magnetic_order": "antiferromagnetic", "kind_of_order_is_decided_in_this_method": true, "net_moment_μB_per_formula_unit": 0.0, "formation_energy_with_spin_orbit_eV_per_atom": -2.417, "band_gap_with_spin_orbit_eV": 1.04, "dimensions_of_bonding": 3, "is_polar": false, "nearest_neighbours_Å": {"Mo–O": 1.91, "W–O": 1.92, "Cu–O": 1.95, "Sr–O": 2.63}, "neighbours": {"Sr1, Sr2 and Sr3": "12 O (8 at 2.63 to 2.71 and 4 at 3.10 to 3.11 Å) [distorted SrO₁₂ cuboctahedron]", "Cu1, Cu2 and Cu3": "6 O (4 at 1.95 to 1.96 and 2 at 2.34 Å) [CuO₆ octahedron, uneven bonds]", "W": "6 O at 1.92 Å [WO₆ octahedron]", "Mo1 and Mo2": "6 O at 1.91 to 1.92 Å [MoO₆ octahedron]", "O1": "1 W at 1.92 Å, 1 Cu at 2.34 Å (W–O–Cu 180°) and 4 Sr at 2.71 Å", "O2, O3, O4, O5, O7, O8, O9 and O10": "1 Mo at 1.91 Å, 1 Cu at 1.95 to 1.96 Å (Mo–O–Cu 159°) and 4 Sr (2 at 2.63 to 2.64 and 2 at 3.10 Å)", "O6 and O11": "1 W at 1.92 Å, 1 Cu at 1.96 Å (W–O–Cu 159°) and 4 Sr (2 at 2.63 to 2.64 and 2 at 3.10 to 3.11 Å)", "O12 and O13": "1 Mo at 1.92 Å, 1 Cu at 2.34 Å (Mo–O–Cu 180°) and 4 Sr at 2.69 to 2.70 Å"}, "shortest_distances_of_other_pairs_Å": {"Sr–Mo": 3.43, "Sr–Cu": 3.43, "Sr–W": 3.44, "Sr–Sr": 3.8, "Cu–Mo": 3.8, "Cu–W": 3.8}, "lowest_mixture_of_other_formulas": [{"formula": "SrMoO4", "space_group": "I4_1/a", "share_of_atoms": 0.48, "formation_energy_eV_per_atom": -2.772, "structure_is_from": "the Materials Project"}, {"formula": "SrCuO2", "space_group": "Cmcm", "share_of_atoms": 0.32, "formation_energy_eV_per_atom": -1.941, "structure_is_from": "the Materials Project"}, {"formula": "Sr2WO5", "space_group": "C2/m", "share_of_atoms": 0.16, "formation_energy_eV_per_atom": -2.97, "structure_is_from": "our own calculations"}, {"formula": "CuO", "space_group": "C2/c", "share_of_atoms": 0.04, "formation_energy_eV_per_atom": -0.771, "structure_is_from": "the Materials Project"}], "energy_above_that_mixture_meV_per_atom": 39}, "notes_on_the_results": {"notes": ["Through their 12 O, Sr1 and Sr2 each share faces with 6 Sr, 4 Cu and 4 Mo, and corners with 12 Sr. Through its 12 O, Sr3 shares faces with 6 Sr, 4 Cu, 2 W and 2 Mo, and corners with 12 Sr. Through its 6 O, Cu1 shares faces with 8 Sr, and corners with 4 W and 2 Mo. Through its 6 O, Cu2 shares faces with 8 Sr, and corners with 6 Mo. Through its 6 O, Cu3 shares faces with 8 Sr, and corners with 1 W and 5 Mo. Through its 6 O, W shares faces with 8 Sr, and corners with 6 Cu. Through its 6 O, each Mo shares faces with 8 Sr, and corners with 6 Cu.", "The formation energy is relative to fcc Sr (ferromagnetic in r²SCAN, unlike the real metal; the moments lower that metal by about 8 meV per Sr atom), fcc Cu, bcc W, bcc Mo and O₂ molecules.", "Whether the band gap is direct is left open, since the calculated cell, of 100 atoms, is nearly 10 copies of a smaller one, whose bands it folds together.", "Without a U, the gap in r²SCAN of a compound with moments on an open d shell can be several times too narrow."]}, "run_times": {"relaxation_and_ground_state": ["The learned potential PET-MAD, first guess at the structure, which DFT may not use (50 atoms): 19 s on 4 vCPUs (AMD EPYC).", "r²SCAN single point, 38 runs: from 12 s (50 atoms, 15 k-points, spin-polarised) to 2.6 min (100 atoms, 24 k-points, spin-polarised, light settings) on 16 vCPUs, summing to 41 min.", "r²SCAN relaxation, 2 runs (spin-polarised): 30 s (50 atoms, 32 k-points, 5 steps) and 3.0 min (100 atoms, 36 k-points, 4 steps) on 16 vCPUs (AMD EPYC).", "r²SCAN single point with band energies, 4 runs (100 atoms, spin-polarised): from 2.3 min (6 k-points, bands at 14 k-points) to 10 min (36 k-points, bands at 84 k-points) on 16 vCPUs, summing to 21 min.", "r²SCAN+SOC single point with band energies (100 atoms, 6 k-points, bands at 14 k-points): 4.7 min on 16 vCPUs (AMD EPYC).", "Together these used 19 vCPU-hours."]}}